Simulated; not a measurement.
{"series": "The ions of MoCp2Fₙ, in the gas", "what_changes": "the number of F ligands, n", "about": "These values are gathered from the members' own records, and the series may have further members that aren't given here. A pair of members is compared in the methods that have both. The methods disagree on it if two put it in opposite orders, each by more than any stated margin, and it's otherwise too close to tell if one is within that margin. Signs are counted likewise. A percentage is null where the mean size is within the margin. Agreement between methods doesn't show that they're right.", "quantities": [{"quantity": "the vertical ionisation energy, in eV", "methods_and_checks": ["Single points in PySCF, in a triple-zeta basis with diffuse functions (quadruple zeta for CCSD(T)), on ωB97X-D3(BJ) structures, with a shared spin–orbit shift and, unless the value is vertical, zero-point energy. A member may never have been made. The check that follows covers only the members that are marked as within it. On 24 measured vertical ionisation energies of transition metals' compounds (d⁰ and d¹⁰ halides and oxides, metallocenes and two carbonyls), ωB97M-V is off by a mean of 0.22 eV (2.3%), which passes the limit of 5% that was set beforehand, as do its trends."], "members": [{"member": "MoCp2", "note": "It's within the check.", "ωB97M-V": 5.93, "PBE0-D3(BJ)": 5.87, "r²SCAN-D4": 5.92, "B2GP-PLYP-D3(BJ)": 5.98}, {"member": "MoCp2F", "note": "In ωB97M-V, MoCp2F⁺ at the neutral's structure is a mixture of spins (⟨S²⟩ is 0.28, against 0.00 for a pure singlet), and no energy is corrected for that.", "ωB97M-V": 6.24, "PBE0-D3(BJ)": 6.19, "r²SCAN-D4": 6.13, "B2GP-PLYP-D3(BJ)": 6.19}, {"member": "MoCp2F2", "ωB97M-V": 6.71, "PBE0-D3(BJ)": 6.58, "r²SCAN-D4": 6.5, "B2GP-PLYP-D3(BJ)": 6.6}], "agreement": {"margin": 0.05, "all methods": {"on_each_member's_sign": {"agree": 3, "disagree": 0}, "on_each_pair's_order": {"agree": 3, "disagree": 0}}, "PBE0-D3(BJ) against ωB97M-V": {"on_each_member's_sign": {"agree": 3, "disagree": 0}, "on_each_pair's_order": {"agree": 3, "disagree": 0}, "mean_difference": -0.08, "mean_absolute_difference_as_percent_of_the_mean_size": 1.3, "mean_absolute_difference_in_changes_between_members_as_percent_of_their_mean_size": 10.3}, "r²SCAN-D4 against ωB97M-V": {"on_each_member's_sign": {"agree": 3, "disagree": 0}, "on_each_pair's_order": {"agree": 3, "disagree": 0}, "mean_difference": -0.11, "mean_absolute_difference_as_percent_of_the_mean_size": 1.7, "mean_absolute_difference_in_changes_between_members_as_percent_of_their_mean_size": 25.6}, "B2GP-PLYP-D3(BJ) against ωB97M-V": {"on_each_member's_sign": {"agree": 3, "disagree": 0}, "on_each_pair's_order": {"agree": 3, "disagree": 0}, "mean_difference": -0.0367, "mean_absolute_difference_as_percent_of_the_mean_size": 1.1, "mean_absolute_difference_in_changes_between_members_as_percent_of_their_mean_size": 20.5}}}, {"quantity": "the adiabatic ionisation energy, in eV", "methods_and_checks": ["Single points in PySCF, in a triple-zeta basis with diffuse functions (quadruple zeta for CCSD(T)), on ωB97X-D3(BJ) structures, with a shared spin–orbit shift and, unless the value is vertical, zero-point energy. A member may never have been made. Each ion has the lowest form that any start reached. Other isomers weren't searched for, and may lie lower. The check that follows covers only the members that are marked as within it. On 23 measured adiabatic ionisation energies of transition metals' compounds (small oxides, carbonyls, Cp compounds and three monofluorides), ωB97M-V is off by a mean of 0.22 eV (2.9%), which passes the limit of 5% that was set beforehand, as do its trends."], "members": [{"member": "MoCp2", "note": "It's within the check.", "ωB97M-V": 5.86, "PBE0-D3(BJ)": 5.81, "r²SCAN-D4": 5.84, "B2GP-PLYP-D3(BJ)": 5.9}, {"member": "MoCp2F", "ωB97M-V": 6.09, "PBE0-D3(BJ)": 6.08, "r²SCAN-D4": 6.08, "B2GP-PLYP-D3(BJ)": 5.93}, {"member": "MoCp2F2", "ωB97M-V": 6.38, "PBE0-D3(BJ)": 6.25, "r²SCAN-D4": 6.17, "B2GP-PLYP-D3(BJ)": 6.29}], "agreement": {"margin": 0.05, "all methods": {"on_each_member's_sign": {"agree": 3, "disagree": 0}, "on_each_pair's_order": {"agree": 2, "disagree": 0, "too_close_to_tell": 1}}, "PBE0-D3(BJ) against ωB97M-V": {"on_each_member's_sign": {"agree": 3, "disagree": 0}, "on_each_pair's_order": {"agree": 3, "disagree": 0}, "mean_difference": -0.0633, "mean_absolute_difference_as_percent_of_the_mean_size": 1.0, "mean_absolute_difference_in_changes_between_members_as_percent_of_their_mean_size": 23.1}, "r²SCAN-D4 against ωB97M-V": {"on_each_member's_sign": {"agree": 3, "disagree": 0}, "on_each_pair's_order": {"agree": 3, "disagree": 0}, "mean_difference": -0.08, "mean_absolute_difference_as_percent_of_the_mean_size": 1.3, "mean_absolute_difference_in_changes_between_members_as_percent_of_their_mean_size": 38.5}, "B2GP-PLYP-D3(BJ) against ωB97M-V": {"on_each_member's_sign": {"agree": 3, "disagree": 0}, "on_each_pair's_order": {"agree": 2, "disagree": 0, "too_close_to_tell": 1}, "mean_difference": -0.07, "mean_absolute_difference_as_percent_of_the_mean_size": 1.6, "mean_absolute_difference_in_changes_between_members_as_percent_of_their_mean_size": 38.5}}}, {"quantity": "the adiabatic electron affinity, in eV", "methods_and_checks": ["Single points in PySCF, in a triple-zeta basis with diffuse functions (quadruple zeta for CCSD(T)), on ωB97X-D3(BJ) structures, with a shared spin–orbit shift and, unless the value is vertical, zero-point energy. A member may never have been made. Each ion has the lowest form that any start reached. Other isomers weren't searched for, and may lie lower. The check that follows covers only the members that are marked as within it. On 36 measured adiabatic electron affinities of transition metals' compounds (mostly oxides and carbonyls, with only two halides), ωB97M-V is off by a mean of 0.20 eV (9.8%), which passes the limit of 12% that was set beforehand, as do its trends."], "members": [{"member": "MoCp2", "note": "It's within the check.", "ωB97M-V": 0.45, "PBE0-D3(BJ)": 0.49, "r²SCAN-D4": 0.5, "B2GP-PLYP-D3(BJ)": 0.76}, {"member": "MoCp2F", "ωB97M-V": 0.75, "PBE0-D3(BJ)": 0.76, "r²SCAN-D4": 0.78, "B2GP-PLYP-D3(BJ)": 0.96}, {"member": "MoCp2F2", "note": "MoCp2F2⁻ has 2 stretched or broken Mo–C bonds (3.79, 3.80 Å). So this value isn't comparable with an intact ion's.", "ωB97M-V": 1.14, "PBE0-D3(BJ)": 1.14, "r²SCAN-D4": 1.1, "B2GP-PLYP-D3(BJ)": 0.79}], "agreement": {"margin": 0.05, "all methods": {"on_each_member's_sign": {"agree": 3, "disagree": 0}, "on_each_pair's_order": {"agree": 1, "disagree": 1, "too_close_to_tell": 1}}, "PBE0-D3(BJ) against ωB97M-V": {"on_each_member's_sign": {"agree": 3, "disagree": 0}, "on_each_pair's_order": {"agree": 3, "disagree": 0}, "mean_difference": 0.0167, "mean_absolute_difference_as_percent_of_the_mean_size": 2.1, "mean_absolute_difference_in_changes_between_members_as_percent_of_their_mean_size": 5.8}, "r²SCAN-D4 against ωB97M-V": {"on_each_member's_sign": {"agree": 3, "disagree": 0}, "on_each_pair's_order": {"agree": 3, "disagree": 0}, "mean_difference": 0.0133, "mean_absolute_difference_as_percent_of_the_mean_size": 5.1, "mean_absolute_difference_in_changes_between_members_as_percent_of_their_mean_size": 13.0}, "B2GP-PLYP-D3(BJ) against ωB97M-V": {"on_each_member's_sign": {"agree": 3, "disagree": 0}, "on_each_pair's_order": {"agree": 1, "disagree": 1, "too_close_to_tell": 1}, "mean_difference": 0.0567, "mean_absolute_difference_as_percent_of_the_mean_size": 37.2, "mean_absolute_difference_in_changes_between_members_as_percent_of_their_mean_size": 95.7}}}, {"quantity": "the peak of the total cross section for ionisation by electrons, in Å²", "methods_and_checks": ["The binary-encounter-Bethe (BEB) model, on PySCF's Hartree–Fock orbitals with its threshold moved to DFT's ionisation energy, or on G₀W₀'s levels from ωB97X-D3(BJ). Both have core potentials beyond Ne. On 1 measured peak cross section of a transition metal's compound, BEB on Hartree–Fock's levels is off by 0.30 Å² (2.0%), but that is too few to judge."], "members": [{"member": "MoCp2", "BEB on Hartree–Fock's levels": 27.6, "BEB on G₀W₀'s levels": 32.4}, {"member": "MoCp2F", "BEB on Hartree–Fock's levels": 27.0, "BEB on G₀W₀'s levels": 32.0}, {"member": "MoCp2F2", "BEB on Hartree–Fock's levels": 27.2, "BEB on G₀W₀'s levels": 31.9}], "agreement": {"BEB on G₀W₀'s levels against BEB on Hartree–Fock's levels": {"on_each_member's_sign": {"agree": 3, "disagree": 0}, "on_each_pair's_order": {"agree": 2, "disagree": 1}, "mean_difference": 4.83, "mean_absolute_difference_as_percent_of_the_mean_size": 17.7, "mean_absolute_difference_in_changes_between_members_as_percent_of_their_mean_size": 50.0}}}, {"quantity": "the mean static electronic polarisability, in Å³", "methods_and_checks": ["ωB97M-V without its VV10 term, in PySCF, with all electrons in x2c-TZVPPall and diffuse functions. The polarisability is the electronic part alone, from the dipole in small static fields. The check that follows covers only the members that are marked as within it. On 16 measured polarisabilities (of hydrides, halides, three metallocenes and OsO4), ωB97M-V is off by a mean of 0.31 Å³ (3.6%), which passes the limit of 6% that was set beforehand, as do its trends."], "members": [{"member": "MoCp2", "ωB97M-V": 20.5}, {"member": "MoCp2F", "ωB97M-V": 20.4}, {"member": "MoCp2F2", "ωB97M-V": 20.5}]}]}